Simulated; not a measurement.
{"formula": "EuScGe", "space_group": "I4/mmm", "property": "Mössbauer parameters", "of": {"nucleus": "151Eu"}, "method": {"name": "r²SCAN", "program": "dft", "known_error": "In our tests its isomer shifts missed 26 measured ones by 1.3 mm/s on average, of a range of 14."}, "notes": ["The parameters are for atoms at rest. Velocities are for the γ ray of 21.54 keV. The coupling is eQVzz, for the ground level's tabulated quadrupole moment Q of +903 mb (Stone, IAEA, INDC(NDS)-0833, 2021).", "The isomer shift is against EuF₃, from the density at the nucleus by a straight line that is fitted to the measured shifts of 26 sites. It spreads the shifts of Eu(II) about half as widely again as they are measured. For Eu(III) it has held only in oxides and a fluoride. Beside Cl and Br, r²SCAN left that ion partly divalent, and its shift 4 mm/s too low. We haven't compared this nucleus's calculated couplings with measured ones.", "Spin–orbit coupling is left out, which can move the gradients at and beside Eu. In our tests it moved some heavy elements' by next to nothing, and Bi's in Bi₂Se₃ by over half.", "The gradients are those of the magnetic state, whose order, uneven filling of the orbitals or slight distortion can give a site a gradient or an asymmetry that the structure's symmetry forbids.", "In a metal, Eu that is really trivalent or of intermediate valence can come out too nearly divalent, with a shift that is several mm/s too low.", "The remaining notes are on the crystal's structure and ground state.", "r²SCAN puts Eu's filled 4f levels too high, which narrows the gap of a compound of divalent Eu or closes it, and its volume can be 5% too small.", "r²SCAN can choose the wrong magnetic order in a metal."], "values": {"sites": {"Eu": {"isomer_shift_mm_per_s": -8.1, "quadrupole_coupling_mm_per_s": -2.39, "Vzz_1e21_V_per_m2": -1.9, "asymmetry": 0, "Vzz_axis": "along c (towards a neighbouring Ge)"}}}, "structure": {"cell": {"a": 4.386, "c": 15.999}, "sites": [["Eu", "4e", 0, 0, 0.1756], ["Sc", "4c", 0, 0.5, 0], ["Ge", "4e", 0, 0, 0.3809]], "relaxed_in": "r²SCAN", "starting_structure": "a calculated one from the Materials Project"}, "ground_state": {"method": "r²SCAN", "program": "dft", "energy_above_hull_meV_per_atom": 16, "magnetic_order": "antiferromagnetic"}, "notes_on_the_results": {"notes": ["No hyperfine field is given, since in our tests at Eu and Gd its contact part was 3 to 8 times the whole measured field."]}, "run_times": {"this_property": ["r²SCAN single point with electric field gradients, 2 runs (12 atoms, spin-polarised): 29 s (288 k-points) and 36 s (600 k-points) on 16 vCPUs (AMD EPYC)."]}}